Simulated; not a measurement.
{"material": "Lu on InGaP₂(110)", "family": "semiconductors under one contact", "design": {"semiconductor": "InGaP2", "face": "(110)", "contact": "Lu"}, "name": "Lu on InGaP₂(110)", "semiconductor": "InGaP2", "semiconductor_face": "(110)", "contact": "Lu", "contact_structure": "hcp", "contact_space_group": "P6_3/mmc", "spin": "none, so any magnetic order is left out", "terminating_element": null, "segregated_element": null, "method": "Periodic cells of alternating semiconductor and contact, each with two interfaces and its own orientation of the contact, which takes the strain. The learned potential PET-MAD chose each cell's endings and arrangement. Our DFT code then relaxed all but the semiconductor's middle in r²SCAN (PAW, 480 eV). A barrier joins r²SCAN's Fermi level to the bulk's HSE06 band edges through the electrostatic potential in that middle, with spin–orbit coupling in the valence edge. It and the interface energy are means of the cell's two interfaces. The interface energy is against the bulk semiconductor and the strained contact, whose strain energy is the learned potential's, at the chemical potentials given, which are in the middle of any range that is left free, and against the pure element for any added atoms. That with no reservoir has each cell at the potentials that favour it least, of those that the two crystals allow with the difference between the two mixed elements held as given. A relaxation has settled once its forces are under 0.12 eV/Å and the next step promises under 0.03 eV, or once they are under 0.35 eV/Å and two steps have gained under 0.03 eV.", "check_against_measurements": {"summary": "The calculated electron barriers were compared with 84 published values, for cleanly laid metals and a few silicides on 16 semiconductors, and their difference between two semiconductors under one contact was 0.42 eV off (root mean square), or 0.38 eV without two partly finished cases. Diamond, SiC, GaN and ZnO were then set aside, as their barriers had been 0.6 to 1.2 eV off in separate checks of changing the contact, and on the other eleven it was 0.30 eV off, against 0.58 eV for predicting none, with barriers that were 0.16 eV too low on average, and nearly 0.4 eV on ZnS, ZnTe and CdTe. The difference between two contacts on one III–V crystal was worse than predicting none, and so was that between two nitrides or other such compounds on Si or Ge. On Ge, counting a later comparison, six of the seven contacts that were calculated under 0.35 eV measure 0.49 to 0.60. The ordered alloys, InAs, GaSb, AlSb, AlP, BP, BAs, BeTe, CdSe, the polar faces of CdS, compound contacts on any of these but Si and Ge, hole barriers, interface energies and the effect of changing the face are unchecked.", "properties": {"electron barrier": {"bar": "missed, with an error in a change of 0.42 eV, against a bar of 0.40 and 1.50 for predicting no change, once two partly finished cases are counted", "least_change_taken_as_resolved": "0.45 eV"}}, "failed": {"a barrier's change between two contacts on one III–V crystal": "an error in a change of 0.22 eV, against a bar of 0.40 and 0.17 for predicting no change", "a barrier's change between two nitrides or other such compounds on Si or Ge": "an error in a change of 0.36 eV, against a bar of 0.40 and 0.26 for predicting no change"}}, "known_limit": "Where our DFT code holds a lanthanide's 4f shell in the core, it uses pslibrary's PAW files with an added f projector. That projector was set by agreement with VASP, so a repeat in VASP isn't wholly independent.", "notes": ["the 4f electrons of Lu are held in the core, as for a trivalent atom", "every interface is clean and at 0 K; the search lets the outer 3 to 4 Å of each crystal mix, which for a reactive metal can take up most or all of the contact, as that may be only 11 Å thick", "the search is short and can miss the lowest arrangement, and the barriers have no image lowering or band bending", "the k-mesh is shifted to leave out the zone's centre, so states at a band's very edge aren't sampled; a negative barrier means that the Fermi level lies in the band, and its size is rough", "VASP supplied the band edges' small steps from the k-mesh to the true extrema, and the spin–orbit shift", "the two mixed elements' chemical potentials differ as the energies of formation of InP and GaP do, or as nearly as the contact allows", "InGaP₂ is an ordered crystal, which stands for the alloy with equal parts"], "caution": "Some of these results are doubtful; see the notes after them.", "electron_barrier_eV": 0.68, "hole_barrier_eV": 1.05, "hse06_band_gap_eV": 1.73, "interface_energy_J_per_m2": -3.17, "interface_energy_with_no_reservoir_J_per_m2": -3.07, "values_are": "means over the cells", "cells_without_a_result": 0, "barrier_standard_error_eV": 0.07, "barrier_standard_error_is": "from the 0.14 eV by which such a contact's cells usually scatter", "chemical_potentials_against_the_elements_eV": {"In": -0.35, "Ga": -0.64, "P": -0.35, "Lu": 0.0}, "cells": [{"contact_face": "(10-10)", "contact_strains_percent": [4.5, -5.2], "area_angstrom2": 114.3, "formula": "Ga33In34Lu61P70", "electron_barrier_eV": 0.8, "hole_barrier_eV": 0.93, "interface_energy_J_per_m2": -3.2, "rough_electron_barriers_at_the_semiconductors_upper_and_lower_faces_from_the_field_in_its_middle_eV": [0.63, 0.97], "depth_of_the_deepest_atom_whose_bonding_differs_from_the_bulks_angstrom": 4.0, "k_mesh": [6, 2, 1], "largest_force_eV_per_angstrom": 0.265, "relaxation_settled": false, "thickest_mixed_layer_angstrom": 7.1, "contact_atoms": 61, "contact_atoms_over_3.6_angstrom_from_the_semiconductors": 10, "structure_from_the_learned_potential": {"lattice_angstrom": [[0.0, 5.714, 0.0], [-20.01, 0.0, 0.0], [-5.291, 0.363, 41.384]], "species": ["P", "Lu", "Lu", "Lu", "Lu", "Lu", "In", "Lu", "Lu", "In", "P", "Lu", "P", "P", "Lu", "P", "Lu", "Lu", "P", "P", "Lu", "Lu", "Lu", "In", "In", "P", "Lu", "P", "Ga", "Lu", "Lu", "Ga", "Lu", "P", "P", "Ga", "Ga", "Ga", "In", "In", "In", "P", "In", "In", "P", "P", "P", "P", "Ga", "P", "Ga", "P", "Ga", "P", "Ga", "P", "Ga", "P", "P", "In", "P", "In", "P", "In", "P", "In", "P", "In", "Ga", "P", "Ga", "P", "Ga", "P", "Ga", "P", "Ga", "P", "P", "In", "P", "In", "P", "In", "P", "In", "P", "In", "Ga", "P", "Ga", "P", "Ga", "P", "Ga", "P", "Ga", "P", "P", "In", "P", "In", "P", "In", "P", "In", "P", "In", "Ga", "P", "Ga", "P", "Ga", "P", "Ga", "P", "Ga", "P", "P", "P", "In", "P", "P", "In", "P", "In", "In", "In", "Ga", "P", "Ga", "P", "Ga", "Ga", "Ga", "P", "P", "In", "Lu", "P", "Lu", "P", "Lu", "Ga", "Lu", "P", "In", "Lu", "P", "Lu", "Lu", "Lu", "P", "P", "In", "Lu", "Ga", "Lu", "P", "Lu", "P", "Lu", "Lu", "Lu", "In", "In", "Lu", "P", "Lu", "Lu", "P", "Lu", "Lu", "Ga", "Lu", "Lu", "Lu", "Lu", "Lu", "Lu", "Lu", "Lu", "Lu", "Lu", "Lu", "Lu", "Lu", "Lu", "Lu", "Lu", "Lu", "Lu", "Lu", "Lu", "Lu", "Lu", "Lu", "Lu"], "cartesian_positions_angstrom": [[-16.086, 1.533, -16.912], [-2.288, 1.96, -16.834], [-18.845, 1.923, -16.505], [-5.747, 1.888, -16.394], [-9.555, 1.658, -16.161], [-13.284, 1.509, -15.926], [-0.832, 4.819, -16.069], [-7.404, 4.704, -14.813], [-11.084, 4.452, -14.498], [-14.357, 4.497, -14.324], [-7.563, 1.845, -14.48], [-3.732, 4.758, -14.682], [-3.698, 1.901, -14.622], [-11.312, 1.593, -14.17], [-16.021, 1.679, -14.149], [-18.653, 1.727, -13.89], [-18.678, 4.58, -13.866], [-1.324, 1.688, -13.356], [-1.374, 4.589, -13.35], [-5.634, 4.883, -12.763], [-5.619, 2.12, -12.713], [-9.299, 1.227, -12.5], [-13.013, 1.528, -12.058], [-12.189, 4.348, -11.679], [-8.398, 4.061, -11.847], [-15.581, 1.624, -11.467], [-18.183, 1.681, -11.293], [-18.094, 4.523, -11.279], [-3.184, 2.896, -11.137], [-15.432, 4.476, -10.982], [-0.657, 4.394, -10.604], [-1.283, 1.448, -10.507], [-4.161, 5.594, -10.53], [-10.331, 1.549, -10.072], [-6.383, 1.513, -10.19], [-8.284, 5.841, -9.834], [-12.361, 0.35, -9.52], [-18.02, 5.546, -8.995], [-13.802, 2.51, -8.312], [-17.954, 2.541, -8.183], [-2.085, 2.651, -8.169], [-16.006, 4.346, -8.175], [-5.992, 2.878, -8.067], [-10.023, 2.952, -7.983], [-3.95, 4.443, -8.051], [-8.015, 4.463, -7.954], [-19.874, 4.339, -7.947], [-12.104, 4.418, -7.902], [-16.008, 0.0, -6.003], [-18.009, 1.308, -6.003], [-12.006, 0.0, -6.003], [-14.007, 1.308, -6.003], [-8.004, 0.0, -6.003], [-10.005, 1.308, -6.003], [-4.002, 0.0, -6.003], [-6.003, 1.308, -6.003], [0.0, 0.0, -6.003], [-2.001, 1.308, -6.003], [-16.008, 4.406, -4.002], [-18.009, 2.857, -4.002], [-12.006, 4.406, -4.002], [-14.007, 2.857, -4.002], [-8.004, 4.406, -4.002], [-10.005, 2.857, -4.002], [-4.002, 4.406, -4.002], [-6.003, 2.857, -4.002], [0.0, 4.406, -4.002], [-2.001, 2.857, -4.002], [-16.008, 0.0, -2.001], [-18.009, 1.308, -2.001], [-12.006, 0.0, -2.001], [-14.007, 1.308, -2.001], [-8.004, 0.0, -2.001], [-10.005, 1.308, -2.001], [-4.002, 0.0, -2.001], [-6.003, 1.308, -2.001], [0.0, 0.0, -2.001], [-2.001, 1.308, -2.001], [-16.008, 4.406, 0.0], [-18.009, 2.857, 0.0], [-12.006, 4.406, 0.0], [-14.007, 2.857, 0.0], [-8.004, 4.406, 0.0], [-10.005, 2.857, 0.0], [-4.002, 4.406, 0.0], [-6.003, 2.857, 0.0], [0.0, 4.406, 0.0], [-2.001, 2.857, 0.0], [-16.008, 0.0, 2.001], [-18.009, 1.308, 2.001], [-12.006, 0.0, 2.001], [-14.007, 1.308, 2.001], [-8.004, 0.0, 2.001], [-10.005, 1.308, 2.001], [-4.002, 0.0, 2.001], [-6.003, 1.308, 2.001], [0.0, 0.0, 2.001], [-2.001, 1.308, 2.001], [-16.008, 4.406, 4.002], [-18.009, 2.857, 4.002], [-12.006, 4.406, 4.002], [-14.007, 2.857, 4.002], [-8.004, 4.406, 4.002], [-10.005, 2.857, 4.002], [-4.002, 4.406, 4.002], [-6.003, 2.857, 4.002], [0.0, 4.406, 4.002], [-2.001, 2.857, 4.002], [-16.008, 0.0, 6.003], [-18.009, 1.308, 6.003], [-12.006, 0.0, 6.003], [-14.007, 1.308, 6.003], [-8.004, 0.0, 6.003], [-10.005, 1.308, 6.003], [-4.002, 0.0, 6.003], [-6.003, 1.308, 6.003], [0.0, 0.0, 6.003], [-2.001, 1.308, 6.003], [-16.052, 4.411, 8.02], [-7.944, 4.464, 7.984], [-9.96, 2.957, 7.918], [-19.988, 4.381, 7.967], [-3.982, 4.406, 7.977], [-14.131, 2.8, 7.993], [-12.105, 4.347, 8.07], [-2.003, 2.839, 8.035], [-18.002, 2.795, 8.078], [-5.976, 2.855, 8.0], [-5.994, 1.636, 10.212], [-10.17, 1.172, 9.706], [-19.884, 5.714, 9.91], [-14.174, 1.267, 10.097], [-7.984, 5.793, 9.945], [-12.166, 5.637, 10.116], [-16.044, 5.341, 10.257], [-17.873, 1.288, 10.233], [-1.79, 1.407, 10.177], [-3.949, 5.442, 10.33], [-11.994, 2.914, 10.817], [-6.083, 3.082, 12.182], [-15.939, 2.672, 11.689], [-19.798, 4.372, 11.844], [-6.084, 0.249, 12.598], [-1.809, 2.994, 12.034], [-9.817, 0.326, 12.195], [-9.93, 3.254, 12.374], [-18.918, 1.332, 12.828], [-1.974, 0.117, 12.688], [-13.587, 3.01, 12.987], [-13.392, 5.843, 12.899], [-7.978, 3.148, 14.012], [-4.082, 3.338, 13.866], [-8.092, 0.222, 14.379], [-4.135, 0.614, 14.457], [-16.426, 5.346, 13.337], [-19.089, 3.998, 14.401], [-10.733, 5.81, 14.807], [-11.498, 3.006, 14.577], [-1.602, 4.587, 15.167], [-14.961, 3.078, 15.22], [-6.064, 3.71, 16.878], [-6.178, 0.976, 16.194], [-17.739, 1.11, 15.693], [-1.737, 1.843, 15.678], [-14.907, 5.93, 15.916], [-9.507, 1.802, 16.599], [-12.076, 5.656, 17.168], [-19.5, 2.435, 17.074], [-8.73, 4.653, 16.907], [-17.247, 4.056, 17.498], [-12.881, 2.823, 16.972], [-3.561, 4.914, 16.984], [-0.268, 5.11, 17.535], [-14.449, 4.39, 18.179], [-11.32, 2.654, 19.103], [-14.781, 1.619, 18.759], [-18.028, 1.411, 19.318], [-1.141, 2.202, 19.177], [-4.311, 2.22, 18.792], [-7.766, 2.31, 18.995], [-12.877, 5.247, 20.512], [-16.168, 4.466, 20.552], [-19.539, 4.577, 20.844], [-2.673, 5.124, 20.141], [-6.085, 5.151, 19.517], [-9.638, 5.35, 19.966], [-12.981, 2.282, 22.11], [-16.259, 1.725, 22.224], [-19.555, 1.743, 22.38], [-2.667, 2.344, 22.008], [-5.96, 2.28, 21.684], [-9.543, 2.35, 21.888], [-14.427, 4.914, 23.492], [-17.721, 4.684, 23.593], [-1.164, 4.755, 24.307], [-4.476, 5.138, 22.834], [-7.788, 5.183, 22.679], [-11.039, 5.117, 23.243]]}, "structure_relaxed_in_r2scan": {"lattice_angstrom": [[0.0, 5.714, 0.0], [-20.01, 0.0, 0.0], [-5.045, 0.555, 41.585]], "species": ["P", "Lu", "Lu", "Lu", "Lu", "Lu", "In", "Lu", "Lu", "In", "P", "Lu", "P", "P", "Lu", "P", "Lu", "Lu", "P", "P", "Lu", "Lu", "Lu", "In", "In", "P", "Lu", "P", "Ga", "Lu", "Lu", "Ga", "Lu", "P", "P", "Ga", "Ga", "Ga", "In", "In", "In", "P", "In", "In", "P", "P", "P", "P", "Ga", "P", "Ga", "P", "Ga", "P", "Ga", "P", "Ga", "P", "P", "In", "P", "In", "P", "In", "P", "In", "P", "In", "Ga", "P", "Ga", "P", "Ga", "P", "Ga", "P", "Ga", "P", "P", "In", "P", "In", "P", "In", "P", "In", "P", "In", "Ga", "P", "Ga", "P", "Ga", "P", "Ga", "P", "Ga", "P", "P", "In", "P", "In", "P", "In", "P", "In", "P", "In", "Ga", "P", "Ga", "P", "Ga", "P", "Ga", "P", "Ga", "P", "P", "P", "In", "P", "P", "In", "P", "In", "In", "In", "Ga", "P", "Ga", "P", "Ga", "Ga", "Ga", "P", "P", "In", "Lu", "P", "Lu", "P", "Lu", "Ga", "Lu", "P", "In", "Lu", "P", "Lu", "Lu", "Lu", "P", "P", "In", "Lu", "Ga", "Lu", "P", "Lu", "P", "Lu", "Lu", "Lu", "In", "In", "Lu", "P", "Lu", "Lu", "P", "Lu", "Lu", "Ga", "Lu", "Lu", "Lu", "Lu", "Lu", "Lu", "Lu", "Lu", "Lu", "Lu", "Lu", "Lu", "Lu", "Lu", "Lu", "Lu", "Lu", "Lu", "Lu", "Lu", "Lu", "Lu", "Lu", "Lu"], "cartesian_positions_angstrom": [[-16.304, 1.348, -16.856], [-2.468, 1.718, -17.01], [-19.081, 1.61, -16.564], [-6.078, 1.709, -16.521], [-9.904, 1.328, -16.151], [-13.578, 1.241, -15.895], [-1.128, 4.619, -16.103], [-7.62, 4.407, -14.733], [-11.413, 4.177, -14.416], [-14.632, 4.277, -14.264], [-7.803, 1.519, -14.497], [-4.04, 4.454, -14.859], [-3.973, 1.588, -14.863], [-11.566, 1.353, -14.092], [-16.324, 1.484, -14.069], [-18.973, 1.612, -13.888], [-19.042, 4.446, -13.865], [-1.698, 1.503, -13.412], [-1.753, 4.381, -13.333], [-5.712, 4.634, -12.704], [-5.758, 1.758, -12.875], [-9.524, 0.87, -12.48], [-13.335, 1.489, -11.984], [-12.535, 4.282, -11.576], [-8.198, 3.729, -11.594], [-15.915, 1.519, -11.359], [-18.569, 1.657, -11.275], [-18.413, 4.483, -11.27], [-3.391, 3.141, -11.578], [-15.737, 4.378, -10.993], [-0.998, 4.425, -10.548], [-1.554, 1.488, -10.526], [-4.227, 5.731, -10.46], [-10.164, 1.549, -10.008], [-6.482, 1.66, -10.235], [-8.236, 5.79, -9.826], [-12.262, 0.373, -9.561], [-18.099, 5.6, -8.993], [-13.808, 2.512, -8.458], [-17.996, 2.581, -8.157], [-2.092, 2.616, -8.176], [-16.078, 4.373, -8.192], [-5.96, 2.902, -8.034], [-10.02, 2.976, -7.932], [-3.925, 4.473, -8.06], [-7.987, 4.452, -7.917], [-19.899, 4.366, -7.962], [-12.102, 4.416, -7.922], [-16.008, 0.0, -6.003], [-18.009, 1.308, -6.003], [-12.006, 0.0, -6.003], [-14.007, 1.308, -6.003], [-8.004, 0.0, -6.003], [-10.005, 1.308, -6.003], [-4.002, 0.0, -6.003], [-6.003, 1.308, -6.003], [0.0, 0.0, -6.003], [-2.001, 1.308, -6.003], [-16.008, 4.406, -4.002], [-18.009, 2.857, -4.002], [-12.006, 4.406, -4.002], [-14.007, 2.857, -4.002], [-8.004, 4.406, -4.002], [-10.005, 2.857, -4.002], [-4.002, 4.406, -4.002], [-6.003, 2.857, -4.002], [0.0, 4.406, -4.002], [-2.001, 2.857, -4.002], [-16.008, 0.0, -2.001], [-18.009, 1.308, -2.001], [-12.006, 0.0, -2.001], [-14.007, 1.308, -2.001], [-8.004, 0.0, -2.001], [-10.005, 1.308, -2.001], [-4.002, 0.0, -2.001], [-6.003, 1.308, -2.001], [0.0, 0.0, -2.001], [-2.001, 1.308, -2.001], [-16.008, 4.406, 0.0], [-18.009, 2.857, 0.0], [-12.006, 4.406, 0.0], [-14.007, 2.857, 0.0], [-8.004, 4.406, 0.0], [-10.005, 2.857, 0.0], [-4.002, 4.406, 0.0], [-6.003, 2.857, 0.0], [0.0, 4.406, 0.0], [-2.001, 2.857, 0.0], [-16.008, 0.0, 2.001], [-18.009, 1.308, 2.001], [-12.006, 0.0, 2.001], [-14.007, 1.308, 2.001], [-8.004, 0.0, 2.001], [-10.005, 1.308, 2.001], [-4.002, 0.0, 2.001], [-6.003, 1.308, 2.001], [0.0, 0.0, 2.001], [-2.001, 1.308, 2.001], [-16.008, 4.406, 4.002], [-18.009, 2.857, 4.002], [-12.006, 4.406, 4.002], [-14.007, 2.857, 4.002], [-8.004, 4.406, 4.002], [-10.005, 2.857, 4.002], [-4.002, 4.406, 4.002], [-6.003, 2.857, 4.002], [0.0, 4.406, 4.002], [-2.001, 2.857, 4.002], [-16.008, 0.0, 6.003], [-18.009, 1.308, 6.003], [-12.006, 0.0, 6.003], [-14.007, 1.308, 6.003], [-8.004, 0.0, 6.003], [-10.005, 1.308, 6.003], [-4.002, 0.0, 6.003], [-6.003, 1.308, 6.003], [0.0, 0.0, 6.003], [-2.001, 1.308, 6.003], [-16.085, 4.421, 7.988], [-7.972, 4.494, 8.015], [-9.932, 2.925, 7.937], [-19.999, 4.378, 8.005], [-3.942, 4.38, 7.953], [-14.119, 2.872, 7.939], [-12.067, 4.357, 8.02], [-1.98, 2.785, 8.087], [-18.031, 2.779, 8.088], [-5.985, 2.898, 7.991], [-6.045, 1.591, 10.157], [-10.176, 1.282, 9.831], [-19.85, 5.641, 10.001], [-14.157, 1.368, 10.041], [-8.071, 5.63, 10.114], [-12.123, 5.731, 9.992], [-16.03, 5.464, 10.183], [-17.915, 1.312, 10.232], [-1.747, 1.355, 10.269], [-3.941, 5.454, 10.27], [-12.049, 3.027, 10.852], [-6.101, 2.874, 12.188], [-16.048, 2.772, 11.552], [-19.663, 4.307, 11.986], [-6.116, 0.045, 12.452], [-1.648, 2.727, 12.295], [-9.966, 0.258, 12.301], [-10.007, 3.163, 12.492], [-19.161, 1.124, 13.133], [-2.072, -0.176, 12.721], [-13.799, 3.219, 12.956], [-13.566, 5.998, 12.63], [-7.962, 2.95, 14.054], [-4.309, 3.043, 14.066], [-8.11, 0.062, 14.259], [-4.182, 0.298, 14.398], [-16.492, 5.656, 13.137], [-18.748, 3.838, 14.565], [-11.367, 5.794, 14.789], [-11.749, 2.981, 14.565], [-1.221, 4.683, 15.178], [-15.2, 3.65, 15.247], [-6.109, 3.343, 16.422], [-6.261, 0.484, 16.084], [-17.272, 0.853, 16.017], [-1.526, 1.823, 15.429], [-14.178, 6.554, 15.67], [-9.736, 1.691, 16.449], [-12.031, 5.347, 17.461], [-19.443, 2.131, 17.063], [-8.952, 4.571, 16.765], [-17.451, 3.759, 17.734], [-13.062, 2.865, 17.028], [-3.399, 4.768, 16.803], [-0.196, 5.047, 17.629], [-14.895, 4.91, 17.957], [-11.289, 2.413, 19.101], [-14.735, 1.928, 18.937], [-18.082, 1.338, 19.545], [-1.204, 2.173, 19.128], [-4.367, 2.074, 18.506], [-7.792, 2.129, 18.707], [-12.946, 5.035, 20.507], [-16.259, 4.48, 20.666], [-19.668, 4.456, 21.024], [-2.792, 5.091, 20.106], [-6.123, 4.944, 19.449], [-9.606, 5.17, 19.953], [-12.963, 2.125, 22.17], [-16.292, 1.682, 22.411], [-19.588, 1.625, 22.584], [-2.641, 2.303, 22.077], [-5.918, 2.145, 21.552], [-9.446, 2.288, 21.864], [-14.335, 4.779, 23.622], [-17.66, 4.588, 23.779], [-1.21, 4.749, 24.499], [-4.494, 5.005, 22.974], [-7.731, 5.095, 22.701], [-10.981, 5.087, 23.241]]}}, {"contact_face": "(10-10)", "contact_strains_percent": [2.7, -3.6], "area_angstrom2": 114.3, "formula": "Ga35In32Lu60P72", "electron_barrier_eV": 0.77, "hole_barrier_eV": 0.96, "interface_energy_J_per_m2": -3.2, "rough_electron_barriers_at_the_semiconductors_upper_and_lower_faces_from_the_field_in_its_middle_eV": [0.66, 0.89], "depth_of_the_deepest_atom_whose_bonding_differs_from_the_bulks_angstrom": 4.2, "k_mesh": [4, 2, 1], "largest_force_eV_per_angstrom": 0.072, "relaxation_settled": true, "thickest_mixed_layer_angstrom": 7.1, "contact_atoms": 60, "contact_atoms_over_3.6_angstrom_from_the_semiconductors": 12, "structure_from_the_learned_potential": {"lattice_angstrom": [[4.002, 5.714, 0.0], [-12.006, 11.427, 0.0], [-3.745, 6.051, 40.959]], "species": ["Lu", "Lu", "Lu", "Lu", "Lu", "Lu", "P", "P", "P", "P", "P", "Ga", "Lu", "P", "Lu", "Lu", "Ga", "Lu", "Lu", "In", "Lu", "Ga", "Lu", "Ga", "P", "In", "P", "In", "In", "Ga", "P", "Lu", "In", "Lu", "Lu", "Ga", "Lu", "P", "P", "P", "P", "Lu", "P", "P", "P", "Ga", "Ga", "Ga", "Ga", "In", "In", "In", "In", "In", "P", "P", "P", "P", "P", "Ga", "P", "Ga", "P", "Ga", "P", "Ga", "P", "Ga", "P", "P", "In", "P", "In", "P", "In", "P", "In", "P", "In", "Ga", "P", "Ga", "P", "Ga", "P", "Ga", "P", "Ga", "P", "P", "In", "P", "In", "P", "In", "P", "In", "P", "In", "Ga", "P", "Ga", "P", "Ga", "P", "Ga", "P", "Ga", "P", "P", "In", "P", "In", "P", "In", "P", "In", "P", "In", "Ga", "P", "Ga", "P", "Ga", "P", "Ga", "P", "Ga", "P", "In", "P", "P", "In", "Ga", "P", "In", "P", "In", "P", "Lu", "Lu", "Lu", "Ga", "In", "Ga", "Ga", "P", "P", "Lu", "P", "Lu", "P", "P", "Lu", "Lu", "Lu", "P", "Lu", "Lu", "Lu", "P", "In", "Lu", "P", "In", "P", "Ga", "P", "P", "Lu", "Lu", "Lu", "Lu", "Lu", "Lu", "Lu", "Lu", "Lu", "Lu", "Lu", "Lu", "Lu", "Lu", "Lu", "Lu", "Lu", "Lu", "Lu", "Lu", "Lu", "Lu", "Lu", "Lu", "Lu", "Lu", "Lu", "Lu", "Lu", "Lu"], "cartesian_positions_angstrom": [[-0.083, 2.152, -17.965], [1.975, 4.754, -18.162], [-7.151, 10.523, -18.164], [-5.068, 13.647, -18.243], [-4.535, 5.209, -17.843], [-2.299, 7.988, -17.406], [-2.972, 12.103, -17.463], [-4.819, 9.257, -17.285], [0.059, 6.329, -17.168], [-7.099, 12.782, -16.801], [-11.864, 11.265, -16.849], [0.708, 8.717, -16.552], [-9.505, 12.105, -15.972], [1.652, 3.226, -15.774], [-0.904, 4.356, -15.583], [-4.988, 11.434, -15.664], [-8.547, 9.24, -15.421], [-7.522, 14.94, -15.325], [-6.05, 7.74, -15.459], [-3.307, 6.48, -14.895], [2.06, 5.952, -15.042], [-0.792, 7.119, -14.419], [-1.094, 9.928, -14.159], [1.328, 8.514, -14.094], [-3.128, 11.482, -13.833], [-6.442, 9.934, -13.434], [0.136, 5.221, -13.255], [-7.224, 12.725, -13.294], [-9.696, 10.84, -13.239], [-0.629, 1.867, -12.988], [-8.327, 16.415, -12.892], [-10.088, 14.413, -12.775], [-4.48, 7.887, -12.464], [-2.269, 4.931, -12.128], [-4.232, 13.195, -12.173], [-3.155, 10.131, -11.819], [0.316, 7.39, -11.573], [-0.782, 9.828, -11.502], [-8.109, 9.979, -11.504], [-1.306, 2.724, -10.665], [-9.752, 13.054, -10.324], [-0.093, 0.329, -10.384], [-2.029, 6.705, -10.144], [-6.026, 7.225, -10.167], [-5.918, 12.783, -10.098], [-4.247, 5.678, -9.819], [-7.944, 11.591, -9.833], [-3.972, 11.395, -9.836], [0.133, 5.164, -9.841], [-2.023, 8.397, -8.131], [-2.046, 2.806, -8.067], [-9.901, 14.242, -8.056], [-6.034, 14.329, -8.048], [-6.035, 8.623, -8.035], [-8.018, 15.95, -8.078], [-3.947, 10.065, -7.95], [-8.028, 10.17, -7.948], [-4.077, 4.317, -7.916], [0.011, 4.206, -7.748], [-8.004, 11.427, -6.003], [-6.003, 12.735, -6.003], [-4.002, 5.714, -6.003], [-2.001, 7.021, -6.003], [-4.002, 11.427, -6.003], [-6.003, 7.021, -6.003], [4.002, 5.714, -6.003], [-10.005, 12.735, -6.003], [0.0, 5.714, -6.003], [2.001, 7.021, -6.003], [-8.004, 10.119, -4.002], [-6.003, 14.284, -4.002], [-4.002, 4.406, -4.002], [-2.001, 8.57, -4.002], [-4.002, 10.119, -4.002], [-6.003, 8.57, -4.002], [-8.004, 15.833, -4.002], [2.001, 2.857, -4.002], [0.0, 4.406, -4.002], [-2.001, 2.857, -4.002], [-8.004, 11.427, -2.001], [-6.003, 12.735, -2.001], [-4.002, 5.714, -2.001], [-2.001, 7.021, -2.001], [-4.002, 11.427, -2.001], [-6.003, 7.021, -2.001], [4.002, 5.714, -2.001], [-10.005, 12.735, -2.001], [0.0, 5.714, -2.001], [2.001, 7.021, -2.001], [-8.004, 10.119, 0.0], [-6.003, 14.284, 0.0], [-4.002, 4.406, 0.0], [-2.001, 8.57, 0.0], [-4.002, 10.119, 0.0], [-6.003, 8.57, 0.0], [-8.004, 15.833, 0.0], [2.001, 2.857, 0.0], [0.0, 4.406, 0.0], [-2.001, 2.857, 0.0], [-8.004, 11.427, 2.001], [-6.003, 12.735, 2.001], [-4.002, 5.714, 2.001], [-2.001, 7.021, 2.001], [-4.002, 11.427, 2.001], [-6.003, 7.021, 2.001], [4.002, 5.714, 2.001], [-10.005, 12.735, 2.001], [0.0, 5.714, 2.001], [2.001, 7.021, 2.001], [-8.004, 10.119, 4.002], [-6.003, 14.284, 4.002], [-4.002, 4.406, 4.002], [-2.001, 8.57, 4.002], [-4.002, 10.119, 4.002], [-6.003, 8.57, 4.002], [-8.004, 15.833, 4.002], [2.001, 2.857, 4.002], [0.0, 4.406, 4.002], [-2.001, 2.857, 4.002], [-8.004, 11.427, 6.003], [-6.003, 12.735, 6.003], [-4.002, 5.714, 6.003], [-2.001, 7.021, 6.003], [-4.002, 11.427, 6.003], [-6.003, 7.021, 6.003], [4.002, 5.714, 6.003], [-10.005, 12.735, 6.003], [0.0, 5.714, 6.003], [2.001, 7.021, 6.003], [-6.846, 14.968, 7.285], [-3.336, 4.456, 7.797], [-8.212, 9.937, 7.771], [-6.075, 8.438, 8.151], [-1.969, 6.43, 8.263], [-4.247, 10.268, 8.23], [-2.166, 2.31, 8.546], [0.355, 5.296, 8.473], [-10.503, 13.5, 8.367], [-8.134, 14.263, 9.401], [-6.692, 11.984, 9.098], [3.0, 5.35, 9.501], [-4.457, 5.142, 9.949], [-9.65, 11.015, 9.29], [-2.642, 8.486, 10.051], [0.336, 3.632, 10.238], [-3.764, 11.384, 10.32], [-5.896, 7.246, 10.431], [-5.144, 13.22, 10.807], [-0.869, 6.164, 10.877], [-8.184, 11.005, 11.237], [-6.687, 15.241, 11.557], [3.829, 5.983, 12.051], [-2.932, 4.866, 12.046], [-9.845, 13.04, 11.358], [-1.625, 2.497, 12.209], [-7.241, 8.825, 12.283], [-4.546, 9.877, 12.215], [-4.185, 7.177, 12.75], [-1.23, 9.145, 12.796], [-6.354, 12.114, 12.95], [0.231, 6.879, 13.236], [-2.965, 11.72, 13.362], [1.609, 4.587, 12.903], [-8.329, 14.099, 13.374], [-5.649, 14.878, 14.425], [-0.111, 3.155, 14.518], [-4.899, 5.295, 14.946], [-7.16, 10.394, 15.119], [-2.567, 8.022, 14.904], [-4.618, 9.794, 14.997], [-1.817, 5.361, 14.485], [-9.681, 13.57, 15.55], [0.075, 8.167, 15.67], [-7.954, 16.801, 14.88], [-3.13, 13.301, 15.799], [-2.308, 10.068, 17.177], [-3.954, 6.985, 16.909], [-9.069, 10.284, 17.063], [3.073, 8.03, 16.914], [-6.442, 12.677, 16.61], [1.04, 5.074, 16.558], [-4.023, 12.399, 18.862], [-5.882, 9.527, 18.443], [-10.585, 12.493, 18.724], [0.696, 9.623, 18.786], [-8.38, 15.252, 18.309], [-1.138, 6.714, 18.622], [-4.903, 6.494, 19.884], [-2.814, 9.195, 20.089], [-7.406, 12.221, 19.769], [0.119, 3.866, 19.724], [-5.373, 15.099, 20.116], [2.055, 6.648, 19.689], [-2.93, 13.975, 21.672], [-5.066, 11.145, 21.759], [-9.484, 13.885, 21.564], [-2.303, 5.482, 21.678], [-7.636, 16.687, 21.559], [-0.13, 8.062, 21.77]]}, "structure_relaxed_in_r2scan": {"lattice_angstrom": [[4.002, 5.714, 0.0], [-12.006, 11.427, 0.0], [-3.568, 6.106, 41.335]], "species": ["Lu", "Lu", "Lu", "Lu", "Lu", "Lu", "P", "P", "P", "P", "P", "Ga", "Lu", "P", "Lu", "Lu", "Ga", "Lu", "Lu", "In", "Lu", "Ga", "Lu", "Ga", "P", "In", "P", "In", "In", "Ga", "P", "Lu", "In", "Lu", "Lu", "Ga", "Lu", "P", "P", "P", "P", "Lu", "P", "P", "P", "Ga", "Ga", "Ga", "Ga", "In", "In", "In", "In", "In", "P", "P", "P", "P", "P", "Ga", "P", "Ga", "P", "Ga", "P", "Ga", "P", "Ga", "P", "P", "In", "P", "In", "P", "In", "P", "In", "P", "In", "Ga", "P", "Ga", "P", "Ga", "P", "Ga", "P", "Ga", "P", "P", "In", "P", "In", "P", "In", "P", "In", "P", "In", "Ga", "P", "Ga", "P", "Ga", "P", "Ga", "P", "Ga", "P", "P", "In", "P", "In", "P", "In", "P", "In", "P", "In", "Ga", "P", "Ga", "P", "Ga", "P", "Ga", "P", "Ga", "P", "In", "P", "P", "In", "Ga", "P", "In", "P", "In", "P", "Lu", "Lu", "Lu", "Ga", "In", "Ga", "Ga", "P", "P", "Lu", "P", "Lu", "P", "P", "Lu", "Lu", "Lu", "P", "Lu", "Lu", "Lu", "P", "In", "Lu", "P", "In", "P", "Ga", "P", "P", "Lu", "Lu", "Lu", "Lu", "Lu", "Lu", "Lu", "Lu", "Lu", "Lu", "Lu", "Lu", "Lu", "Lu", "Lu", "Lu", "Lu", "Lu", "Lu", "Lu", "Lu", "Lu", "Lu", "Lu", "Lu", "Lu", "Lu", "Lu", "Lu", "Lu"], "cartesian_positions_angstrom": [[-0.052, 2.017, -18.227], [1.835, 4.798, -18.457], [-7.247, 10.613, -18.45], [-5.162, 13.647, -18.222], [-4.653, 5.128, -18.016], [-2.537, 7.905, -17.81], [-3.093, 12.023, -17.511], [-5.013, 9.308, -17.4], [-0.048, 6.271, -17.309], [-7.205, 12.697, -16.821], [-11.936, 11.025, -17.081], [0.386, 8.573, -16.519], [-9.627, 11.914, -16.089], [1.585, 3.081, -16.259], [-1.04, 4.28, -15.837], [-5.052, 11.366, -15.682], [-8.736, 9.052, -15.374], [-7.792, 14.796, -15.302], [-6.129, 7.698, -15.546], [-3.402, 6.364, -15.258], [1.921, 5.831, -15.228], [-1.089, 7.106, -14.288], [-1.081, 9.889, -14.149], [1.351, 8.378, -14.166], [-3.16, 11.414, -13.858], [-6.578, 9.875, -13.503], [0.023, 5.131, -13.509], [-7.425, 12.636, -13.192], [-9.836, 10.676, -13.302], [-0.427, 1.701, -13.335], [-8.478, 16.328, -12.988], [-10.566, 14.813, -11.989], [-4.306, 7.894, -12.875], [-2.306, 4.869, -12.243], [-4.207, 13.14, -12.174], [-3.172, 10.043, -11.816], [0.311, 7.341, -11.736], [-0.776, 9.8, -11.493], [-8.221, 9.952, -11.512], [-1.311, 2.63, -10.704], [-9.734, 12.966, -10.204], [-0.064, 0.264, -10.446], [-1.956, 6.658, -10.188], [-6.045, 7.23, -10.182], [-5.907, 12.73, -10.111], [-4.26, 5.705, -9.866], [-7.892, 11.516, -9.818], [-3.908, 11.37, -9.824], [-0.032, 5.044, -9.899], [-1.988, 8.394, -8.143], [-2.03, 2.838, -8.074], [-9.889, 14.259, -8.013], [-6.032, 14.303, -8.08], [-6.024, 8.579, -8.051], [-8.006, 15.959, -8.085], [-3.945, 10.032, -7.928], [-8.015, 10.13, -7.925], [-4.062, 4.354, -7.942], [0.032, 4.229, -7.747], [-8.004, 11.427, -6.003], [-6.003, 12.735, -6.003], [-4.002, 5.714, -6.003], [-2.001, 7.021, -6.003], [-4.002, 11.427, -6.003], [-6.003, 7.021, -6.003], [4.002, 5.714, -6.003], [-10.005, 12.735, -6.003], [0.0, 5.714, -6.003], [2.001, 7.021, -6.003], [-8.004, 10.119, -4.002], [-6.003, 14.284, -4.002], [-4.002, 4.406, -4.002], [-2.001, 8.57, -4.002], [-4.002, 10.119, -4.002], [-6.003, 8.57, -4.002], [-8.004, 15.833, -4.002], [2.001, 2.857, -4.002], [0.0, 4.406, -4.002], [-2.001, 2.857, -4.002], [-8.004, 11.427, -2.001], [-6.003, 12.735, -2.001], [-4.002, 5.714, -2.001], [-2.001, 7.021, -2.001], [-4.002, 11.427, -2.001], [-6.003, 7.021, -2.001], [4.002, 5.714, -2.001], [-10.005, 12.735, -2.001], [0.0, 5.714, -2.001], [2.001, 7.021, -2.001], [-8.004, 10.119, 0.0], [-6.003, 14.284, 0.0], [-4.002, 4.406, 0.0], [-2.001, 8.57, 0.0], [-4.002, 10.119, 0.0], [-6.003, 8.57, 0.0], [-8.004, 15.833, 0.0], [2.001, 2.857, 0.0], [0.0, 4.406, 0.0], [-2.001, 2.857, 0.0], [-8.004, 11.427, 2.001], [-6.003, 12.735, 2.001], [-4.002, 5.714, 2.001], [-2.001, 7.021, 2.001], [-4.002, 11.427, 2.001], [-6.003, 7.021, 2.001], [4.002, 5.714, 2.001], [-10.005, 12.735, 2.001], [0.0, 5.714, 2.001], [2.001, 7.021, 2.001], [-8.004, 10.119, 4.002], [-6.003, 14.284, 4.002], [-4.002, 4.406, 4.002], [-2.001, 8.57, 4.002], [-4.002, 10.119, 4.002], [-6.003, 8.57, 4.002], [-8.004, 15.833, 4.002], [2.001, 2.857, 4.002], [0.0, 4.406, 4.002], [-2.001, 2.857, 4.002], [-8.004, 11.427, 6.003], [-6.003, 12.735, 6.003], [-4.002, 5.714, 6.003], [-2.001, 7.021, 6.003], [-4.002, 11.427, 6.003], [-6.003, 7.021, 6.003], [4.002, 5.714, 6.003], [-10.005, 12.735, 6.003], [0.0, 5.714, 6.003], [2.001, 7.021, 6.003], [-6.841, 14.916, 7.303], [-3.393, 4.456, 7.833], [-8.22, 9.94, 7.78], [-5.978, 8.545, 8.01], [-2.06, 6.456, 8.276], [-4.211, 10.369, 8.171], [-2.218, 2.264, 8.617], [0.367, 5.316, 8.441], [-10.536, 13.466, 8.408], [-8.019, 14.035, 9.426], [-6.524, 11.752, 9.198], [3.046, 5.153, 9.444], [-4.717, 5.107, 9.939], [-9.671, 10.941, 9.347], [-2.996, 8.563, 10.003], [0.513, 3.78, 10.348], [-3.254, 11.301, 11.414], [-5.508, 7.574, 10.343], [-4.959, 12.929, 10.979], [-0.93, 6.216, 10.806], [-8.178, 10.872, 11.308], [-6.595, 15.073, 11.548], [3.834, 5.919, 11.958], [-3.004, 4.897, 11.943], [-9.834, 12.981, 11.36], [-1.608, 2.515, 12.146], [-7.212, 8.66, 12.36], [-4.749, 9.807, 12.687], [-4.246, 7.157, 12.879], [-1.457, 9.27, 12.858], [-6.456, 11.988, 13.083], [0.177, 6.981, 13.122], [-2.724, 11.85, 14.204], [1.516, 4.619, 12.881], [-8.42, 14.114, 13.322], [-5.865, 14.648, 14.526], [-0.205, 3.11, 14.613], [-4.376, 5.025, 15.077], [-7.337, 10.562, 15.447], [-2.565, 8.114, 14.979], [-4.805, 9.802, 15.252], [-1.737, 5.473, 14.382], [-9.594, 13.694, 15.632], [0.132, 8.042, 15.67], [-7.97, 16.898, 14.662], [-3.39, 13.61, 16.322], [-2.299, 10.237, 17.098], [-3.832, 7.012, 16.971], [-9.578, 10.38, 17.008], [3.231, 7.617, 17.058], [-6.616, 12.65, 17.065], [0.907, 4.969, 16.607], [-3.969, 12.398, 19.216], [-5.88, 9.71, 18.781], [-10.276, 12.637, 18.958], [0.657, 9.715, 18.851], [-8.514, 15.488, 18.66], [-1.033, 6.738, 18.792], [-4.864, 6.724, 19.99], [-2.6, 9.262, 20.137], [-7.185, 12.61, 20.295], [0.176, 3.858, 19.909], [-5.104, 15.337, 20.159], [2.042, 6.859, 19.966], [-2.906, 14.039, 22.013], [-4.969, 11.044, 21.984], [-9.491, 13.95, 21.905], [-2.21, 5.5, 21.77], [-7.54, 16.748, 21.762], [-0.103, 8.188, 22.143]]}}, {"contact_face": "(10-10)", "contact_strains_percent": [6.3, -6.8], "area_angstrom2": 114.3, "formula": "Ga35In32Lu56P71", "electron_barrier_eV": 0.58, "hole_barrier_eV": 1.16, "interface_energy_J_per_m2": -3.22, "depth_of_the_deepest_atom_whose_bonding_differs_from_the_bulks_angstrom": 4.1, "k_mesh": [4, 2, 1], "largest_force_eV_per_angstrom": 0.079, "relaxation_settled": true, "thickest_mixed_layer_angstrom": 7.1, "contact_atoms": 56, "contact_atoms_over_3.6_angstrom_from_the_semiconductors": 4, "structure_from_the_learned_potential": {"lattice_angstrom": [[-8.004, 5.714, 0.0], [-4.002, -11.427, 0.0], [-2.022, -4.18, 39.621]], "species": ["P", "P", "Ga", "Lu", "P", "Lu", "Lu", "Lu", "In", "Ga", "P", "Lu", "Lu", "P", "Lu", "Lu", "Ga", "Ga", "Lu", "In", "Lu", "Lu", "P", "Lu", "Ga", "P", "Lu", "In", "P", "P", "Lu", "In", "P", "Lu", "Lu", "Lu", "Lu", "In", "Lu", "P", "P", "P", "P", "P", "Ga", "P", "Ga", "Ga", "Ga", "Ga", "In", "In", "In", "In", "P", "In", "P", "P", "P", "P", "Ga", "P", "Ga", "P", "Ga", "P", "Ga", "P", "Ga", "P", "P", "In", "P", "In", "P", "In", "P", "In", "P", "In", "Ga", "P", "Ga", "P", "Ga", "P", "Ga", "P", "Ga", "P", "P", "In", "P", "In", "P", "In", "P", "In", "P", "In", "Ga", "P", "Ga", "P", "Ga", "P", "Ga", "P", "Ga", "P", "P", "In", "P", "In", "P", "In", "P", "In", "P", "In", "Ga", "P", "Ga", "P", "Ga", "P", "Ga", "P", "Ga", "P", "P", "P", "P", "P", "In", "In", "In", "Ga", "In", "In", "P", "Ga", "Lu", "Ga", "Lu", "Lu", "Lu", "Lu", "Lu", "P", "Ga", "P", "Ga", "P", "P", "P", "P", "Lu", "Lu", "P", "Lu", "Lu", "In", "Lu", "Lu", "Lu", "P", "In", "P", "P", "Lu", "Lu", "Lu", "Lu", "Lu", "Lu", "Lu", "Lu", "Lu", "Lu", "Lu", "Lu", "Lu", "Lu", "Lu", "Lu", "Lu", "Lu", "Lu", "Lu", "Lu", "Lu", "Lu", "Lu"], "cartesian_positions_angstrom": [[-5.226, -8.472, -18.869], [-7.934, 2.171, -18.596], [-8.655, -4.414, -18.057], [-7.644, -0.342, -18.05], [-4.964, -4.155, -17.843], [-4.413, -1.377, -17.735], [-6.857, -6.689, -17.795], [-2.256, -3.764, -17.527], [-10.839, -5.982, -17.828], [-4.696, 1.33, -17.473], [-10.192, -0.727, -17.278], [-1.699, 0.839, -17.188], [-10.794, -3.145, -16.573], [-5.108, 3.609, -16.792], [-6.996, -3.108, -16.167], [-7.402, 2.556, -15.89], [-1.974, -1.576, -15.83], [-6.3, -0.282, -15.72], [-4.242, -5.447, -15.578], [-5.448, -8.17, -15.056], [-8.268, -5.822, -15.039], [-4.126, 2.089, -14.754], [-9.254, -3.422, -14.408], [-9.089, -0.65, -14.531], [-2.066, -3.654, -14.436], [-5.932, -4.268, -13.993], [-4.397, -1.715, -14.118], [-1.739, 0.296, -13.881], [-6.285, 1.086, -13.695], [-3.626, -6.956, -13.388], [-11.267, -3.774, -12.535], [-9.008, -7.12, -12.415], [-7.716, 4.922, -12.297], [-7.736, -3.807, -12.175], [-3.872, -4.32, -12.15], [-8.149, 2.27, -12.07], [-5.971, -7.078, -12.035], [-6.942, -0.967, -12.079], [-4.095, 1.18, -11.706], [-4.439, -1.587, -11.506], [-5.585, -9.457, -10.608], [-9.795, -4.21, -10.202], [-6.014, -4.634, -10.207], [-2.003, -4.396, -10.142], [-11.893, -5.506, -10.105], [-6.272, 1.615, -10.123], [-8.1, -5.978, -10.002], [-3.909, -6.157, -10.004], [-8.024, 0.052, -9.81], [-4.007, -0.204, -9.504], [-6.082, -3.076, -8.144], [-5.976, -8.652, -8.142], [-9.976, -2.879, -8.024], [-1.939, -2.899, -8.065], [-8.058, 4.565, -8.113], [-6.068, 2.933, -7.983], [-7.991, -7.072, -7.947], [-7.963, -1.348, -7.973], [-3.984, -7.085, -7.882], [-4.067, -1.592, -7.717], [-8.004, -5.714, -6.003], [-6.003, 1.308, -6.003], [-8.004, 0.0, -6.003], [-10.005, -4.406, -6.003], [-4.002, -5.714, -6.003], [-2.001, 1.308, -6.003], [-4.002, 0.0, -6.003], [-6.003, -4.406, -6.003], [0.0, 0.0, -6.003], [-2.001, -4.406, -6.003], [-8.004, -7.021, -4.002], [-6.003, 2.857, -4.002], [-8.004, -1.308, -4.002], [-10.005, -2.857, -4.002], [-4.002, -7.021, -4.002], [-6.003, -8.57, -4.002], [-4.002, -1.308, -4.002], [-6.003, -2.857, -4.002], [-8.004, 4.406, -4.002], [-2.001, -2.857, -4.002], [-8.004, -5.714, -2.001], [-6.003, 1.308, -2.001], [-8.004, 0.0, -2.001], [-10.005, -4.406, -2.001], [-4.002, -5.714, -2.001], [-2.001, 1.308, -2.001], [-4.002, 0.0, -2.001], [-6.003, -4.406, -2.001], [0.0, 0.0, -2.001], [-2.001, -4.406, -2.001], [-8.004, -7.021, 0.0], [-6.003, 2.857, 0.0], [-8.004, -1.308, 0.0], [-10.005, -2.857, 0.0], [-4.002, -7.021, 0.0], [-6.003, -8.57, 0.0], [-4.002, -1.308, 0.0], [-6.003, -2.857, 0.0], [-8.004, 4.406, 0.0], [-2.001, -2.857, 0.0], [-8.004, -5.714, 2.001], [-6.003, 1.308, 2.001], [-8.004, 0.0, 2.001], [-10.005, -4.406, 2.001], [-4.002, -5.714, 2.001], [-2.001, 1.308, 2.001], [-4.002, 0.0, 2.001], [-6.003, -4.406, 2.001], [0.0, 0.0, 2.001], [-2.001, -4.406, 2.001], [-8.004, -7.021, 4.002], [-6.003, 2.857, 4.002], [-8.004, -1.308, 4.002], [-10.005, -2.857, 4.002], [-4.002, -7.021, 4.002], [-6.003, -8.57, 4.002], [-4.002, -1.308, 4.002], [-6.003, -2.857, 4.002], [-8.004, 4.406, 4.002], [-2.001, -2.857, 4.002], [-8.004, -5.714, 6.003], [-6.003, 1.308, 6.003], [-8.004, 0.0, 6.003], [-10.005, -4.406, 6.003], [-4.002, -5.714, 6.003], [-2.001, 1.308, 6.003], [-4.002, 0.0, 6.003], [-6.003, -4.406, 6.003], [0.0, 0.0, 6.003], [-2.001, -4.406, 6.003], [-4.112, -7.217, 7.845], [-7.96, -1.202, 8.006], [-8.099, 4.463, 8.031], [-3.943, -1.297, 8.014], [-9.812, -2.904, 8.057], [-6.075, 2.709, 8.168], [-5.996, -2.838, 8.064], [-5.601, -5.596, 8.744], [-6.031, -9.079, 8.288], [-1.868, -3.285, 8.281], [-7.876, -6.601, 8.359], [-4.478, 0.532, 9.398], [-2.056, -0.924, 10.177], [-7.771, -0.116, 10.157], [-10.66, -6.169, 10.213], [-3.849, -7.491, 10.547], [-7.952, -8.447, 10.455], [-4.004, -3.656, 10.564], [-7.526, -4.678, 10.569], [-9.967, -3.624, 10.512], [-6.625, 2.039, 10.921], [-6.516, -2.233, 11.084], [-5.552, -9.748, 11.212], [-9.961, 0.034, 11.274], [-8.159, 3.849, 11.835], [-5.272, -5.626, 11.727], [-8.677, -6.505, 12.078], [-5.299, -0.138, 12.301], [-8.786, -2.102, 12.557], [-3.373, -2.031, 12.666], [-9.342, 1.856, 13.105], [-6.424, -7.554, 13.28], [-3.607, -9.158, 13.384], [-1.547, -0.027, 13.456], [-6.135, 3.451, 13.573], [-5.668, -3.538, 13.51], [-8.023, -4.919, 13.604], [-3.454, -6.056, 13.832], [-4.005, 1.487, 14.081], [-7.001, -1.173, 14.425], [-3.78, -1.188, 15.431], [-9.588, -4.007, 15.647], [-6.263, 1.039, 15.72], [-6.86, -5.748, 16.002], [-4.264, -7.789, 16.066], [-8.747, 3.054, 15.978], [-3.895, -4.43, 16.582], [-0.684, 0.413, 16.859], [-9.158, -0.443, 16.471], [-5.919, 4.312, 16.939], [-6.6, -2.431, 16.816], [-3.28, 2.326, 16.576], [-2.258, -2.225, 18.561], [-10.864, -3.051, 18.718], [-7.46, 1.779, 18.801], [-8.194, -4.768, 18.696], [-4.725, -0.06, 18.52], [-5.656, -6.867, 18.847], [-2.776, -5.53, 19.673], [-7.425, 4.983, 19.771], [-7.716, -1.24, 19.932], [-4.594, 3.408, 19.708], [-5.224, -3.339, 19.568], [-1.952, 1.175, 20.065]]}, "structure_relaxed_in_r2scan": {"lattice_angstrom": [[-8.004, 5.714, 0.0], [-4.002, -11.427, 0.0], [-1.818, -5.085, 39.772]], "species": ["P", "P", "Ga", "Lu", "P", "Lu", "Lu", "Lu", "In", "Ga", "P", "Lu", "Lu", "P", "Lu", "Lu", "Ga", "Ga", "Lu", "In", "Lu", "Lu", "P", "Lu", "Ga", "P", "Lu", "In", "P", "P", "Lu", "In", "P", "Lu", "Lu", "Lu", "Lu", "In", "Lu", "P", "P", "P", "P", "P", "Ga", "P", "Ga", "Ga", "Ga", "Ga", "In", "In", "In", "In", "P", "In", "P", "P", "P", "P", "Ga", "P", "Ga", "P", "Ga", "P", "Ga", "P", "Ga", "P", "P", "In", "P", "In", "P", "In", "P", "In", "P", "In", "Ga", "P", "Ga", "P", "Ga", "P", "Ga", "P", "Ga", "P", "P", "In", "P", "In", "P", "In", "P", "In", "P", "In", "Ga", "P", "Ga", "P", "Ga", "P", "Ga", "P", "Ga", "P", "P", "In", "P", "In", "P", "In", "P", "In", "P", "In", "Ga", "P", "Ga", "P", "Ga", "P", "Ga", "P", "Ga", "P", "P", "P", "P", "P", "In", "In", "In", "Ga", "In", "In", "P", "Ga", "Lu", "Ga", "Lu", "Lu", "Lu", "Lu", "Lu", "P", "Ga", "P", "Ga", "P", "P", "P", "P", "Lu", "Lu", "P", "Lu", "Lu", "In", "Lu", "Lu", "Lu", "P", "In", "P", "P", "Lu", "Lu", "Lu", "Lu", "Lu", "Lu", "Lu", "Lu", "Lu", "Lu", "Lu", "Lu", "Lu", "Lu", "Lu", "Lu", "Lu", "Lu", "Lu", "Lu", "Lu", "Lu", "Lu", "Lu"], "cartesian_positions_angstrom": [[-4.821, -8.307, -18.849], [-7.791, 2.082, -18.638], [-8.903, -4.302, -18.45], [-7.732, -0.396, -17.903], [-5.099, -4.077, -17.726], [-4.379, -1.326, -17.716], [-6.71, -6.366, -18.128], [-2.277, -3.883, -17.534], [-10.883, -5.961, -17.212], [-4.899, 1.428, -17.839], [-10.212, -0.72, -17.048], [-1.572, 1.094, -17.093], [-10.763, -3.122, -16.4], [-4.909, 3.69, -16.857], [-7.1, -3.121, -16.081], [-7.331, 2.621, -15.943], [-1.908, -1.544, -16.037], [-6.274, -0.274, -15.553], [-4.337, -5.435, -15.535], [-5.487, -8.198, -14.894], [-8.062, -5.947, -14.911], [-4.03, 1.686, -15.104], [-9.206, -3.481, -14.275], [-9.184, -0.614, -14.502], [-1.992, -3.581, -14.442], [-5.941, -4.26, -13.89], [-4.33, -1.885, -14.151], [-1.723, 0.008, -13.804], [-6.162, 1.594, -13.695], [-3.647, -6.972, -13.375], [-11.229, -3.773, -12.484], [-9.03, -7.075, -12.331], [-7.678, 4.932, -12.22], [-7.626, -3.548, -12.013], [-3.807, -4.349, -12.144], [-8.111, 2.302, -11.992], [-5.956, -6.937, -11.959], [-6.891, -0.712, -12.514], [-4.043, 1.224, -11.793], [-4.692, -1.668, -11.553], [-5.582, -9.402, -10.635], [-9.774, -4.209, -10.173], [-5.998, -4.65, -10.132], [-1.98, -4.44, -10.126], [-11.931, -5.461, -10.068], [-6.226, 1.49, -10.098], [-8.095, -5.968, -9.964], [-3.899, -6.125, -9.959], [-7.996, -0.095, -9.963], [-4.104, -0.243, -9.606], [-6.075, -3.039, -8.123], [-5.987, -8.646, -8.152], [-9.959, -2.874, -8.016], [-1.938, -2.907, -8.086], [-8.049, 4.556, -8.1], [-6.074, 2.898, -8.022], [-8.008, -7.091, -7.912], [-7.964, -1.346, -7.975], [-3.98, -7.104, -7.866], [-4.058, -1.562, -7.751], [-8.004, -5.714, -6.003], [-6.003, 1.308, -6.003], [-8.004, 0.0, -6.003], [-10.005, -4.406, -6.003], [-4.002, -5.714, -6.003], [-2.001, 1.308, -6.003], [-4.002, 0.0, -6.003], [-6.003, -4.406, -6.003], [0.0, 0.0, -6.003], [-2.001, -4.406, -6.003], [-8.004, -7.021, -4.002], [-6.003, 2.857, -4.002], [-8.004, -1.308, -4.002], [-10.005, -2.857, -4.002], [-4.002, -7.021, -4.002], [-6.003, -8.57, -4.002], [-4.002, -1.308, -4.002], [-6.003, -2.857, -4.002], [-8.004, 4.406, -4.002], [-2.001, -2.857, -4.002], [-8.004, -5.714, -2.001], [-6.003, 1.308, -2.001], [-8.004, 0.0, -2.001], [-10.005, -4.406, -2.001], [-4.002, -5.714, -2.001], [-2.001, 1.308, -2.001], [-4.002, 0.0, -2.001], [-6.003, -4.406, -2.001], [0.0, 0.0, -2.001], [-2.001, -4.406, -2.001], [-8.004, -7.021, 0.0], [-6.003, 2.857, 0.0], [-8.004, -1.308, 0.0], [-10.005, -2.857, 0.0], [-4.002, -7.021, 0.0], [-6.003, -8.57, 0.0], [-4.002, -1.308, 0.0], [-6.003, -2.857, 0.0], [-8.004, 4.406, 0.0], [-2.001, -2.857, 0.0], [-8.004, -5.714, 2.001], [-6.003, 1.308, 2.001], [-8.004, 0.0, 2.001], [-10.005, -4.406, 2.001], [-4.002, -5.714, 2.001], [-2.001, 1.308, 2.001], [-4.002, 0.0, 2.001], [-6.003, -4.406, 2.001], [0.0, 0.0, 2.001], [-2.001, -4.406, 2.001], [-8.004, -7.021, 4.002], [-6.003, 2.857, 4.002], [-8.004, -1.308, 4.002], [-10.005, -2.857, 4.002], [-4.002, -7.021, 4.002], [-6.003, -8.57, 4.002], [-4.002, -1.308, 4.002], [-6.003, -2.857, 4.002], [-8.004, 4.406, 4.002], [-2.001, -2.857, 4.002], [-8.004, -5.714, 6.003], [-6.003, 1.308, 6.003], [-8.004, 0.0, 6.003], [-10.005, -4.406, 6.003], [-4.002, -5.714, 6.003], [-2.001, 1.308, 6.003], [-4.002, 0.0, 6.003], [-6.003, -4.406, 6.003], [0.0, 0.0, 6.003], [-2.001, -4.406, 6.003], [-4.122, -7.167, 7.888], [-7.969, -1.14, 8.035], [-8.114, 4.473, 8.034], [-3.899, -1.296, 7.976], [-9.824, -2.848, 8.028], [-6.123, 2.671, 8.211], [-6.01, -2.76, 8.085], [-5.642, -5.498, 8.73], [-6.041, -9.056, 8.291], [-1.885, -3.294, 8.281], [-7.856, -6.523, 8.394], [-4.368, 0.635, 9.226], [-2.036, -0.918, 10.136], [-7.835, -0.023, 10.248], [-10.74, -6.166, 10.26], [-3.877, -7.431, 10.585], [-8.028, -8.376, 10.384], [-4.002, -3.704, 10.583], [-7.551, -4.606, 10.67], [-9.993, -3.6, 10.452], [-6.696, 2.119, 11.069], [-6.635, -2.03, 11.23], [-5.58, -9.692, 11.19], [-9.996, 0.132, 11.359], [-8.209, 3.781, 11.896], [-5.338, -5.574, 11.823], [-8.788, -6.535, 12.186], [-5.015, 0.005, 12.002], [-9.013, -2.078, 12.552], [-3.395, -2.011, 12.587], [-9.484, 1.931, 13.383], [-6.549, -7.665, 13.281], [-3.747, -9.041, 13.422], [-1.517, -0.039, 13.371], [-6.222, 3.433, 13.875], [-5.868, -3.294, 13.583], [-8.102, -4.87, 13.486], [-3.887, -5.898, 14.072], [-4.15, 1.353, 14.139], [-7.986, -1.89, 15.048], [-3.693, -1.24, 15.269], [-9.611, -4.047, 15.555], [-6.598, 0.402, 15.176], [-6.787, -5.632, 16.022], [-4.357, -7.953, 16.177], [-8.554, 2.863, 16.554], [-3.717, -4.342, 16.703], [-0.736, 0.333, 16.685], [-9.352, -0.75, 17.173], [-5.847, 4.605, 17.443], [-6.3, -2.344, 17.124], [-3.576, 2.298, 16.572], [-1.277, -3.973, 19.648], [-10.858, -3.606, 18.791], [-6.082, 1.054, 18.488], [-7.826, -4.634, 19.276], [-3.305, -1.056, 18.436], [-5.468, -6.736, 18.717], [-2.925, -6.47, 20.528], [-8.04, 4.634, 20.084], [-7.589, -1.366, 20.214], [-4.506, 3.41, 20.107], [-4.76, -3.558, 19.822], [-1.976, 1.692, 19.529]]}}, {"contact_face": "(0001)", "contact_strains_percent": [-5.2, -6.2], "area_angstrom2": 114.3, "formula": "Ga37In35Lu61P77", "electron_barrier_eV": 0.58, "hole_barrier_eV": 1.15, "interface_energy_J_per_m2": -3.08, "k_mesh": [6, 2, 1], "largest_force_eV_per_angstrom": 0.089, "relaxation_settled": true, "thickest_mixed_layer_angstrom": 7.8, "contact_atoms": 61, "contact_atoms_over_3.6_angstrom_from_the_semiconductors": 8, "structure_from_the_learned_potential": {"lattice_angstrom": [[0.0, 5.714, 0.0], [-20.01, 0.0, 0.0], [8.372, 0.95, 43.347]], "species": ["P", "Lu", "Lu", "Lu", "Lu", "Lu", "Lu", "Lu", "Lu", "Lu", "Lu", "Lu", "P", "Lu", "P", "P", "Ga", "P", "Lu", "Lu", "Lu", "Lu", "Lu", "In", "Lu", "Lu", "In", "P", "P", "P", "P", "In", "Ga", "Lu", "Ga", "Lu", "Lu", "Lu", "Lu", "P", "In", "Ga", "In", "P", "P", "P", "P", "P", "P", "P", "Ga", "Ga", "Ga", "Ga", "Ga", "In", "In", "In", "In", "In", "P", "P", "P", "P", "P", "Ga", "P", "Ga", "P", "Ga", "P", "Ga", "P", "Ga", "P", "P", "In", "P", "In", "P", "In", "P", "In", "P", "In", "Ga", "P", "Ga", "P", "Ga", "P", "Ga", "P", "Ga", "P", "P", "In", "P", "In", "P", "In", "P", "In", "P", "In", "Ga", "P", "Ga", "P", "Ga", "P", "Ga", "P", "Ga", "P", "P", "In", "P", "In", "P", "In", "P", "In", "P", "In", "Ga", "P", "Ga", "P", "Ga", "P", "Ga", "P", "Ga", "P", "P", "P", "P", "P", "P", "In", "In", "In", "In", "In", "Ga", "Ga", "Ga", "Ga", "Ga", "P", "P", "P", "P", "P", "In", "Lu", "P", "P", "Lu", "In", "In", "Lu", "P", "Lu", "Lu", "P", "P", "P", "Lu", "P", "Lu", "Lu", "Lu", "In", "Lu", "Lu", "Lu", "Lu", "In", "Ga", "P", "P", "Ga", "P", "Ga", "Lu", "Lu", "Lu", "Lu", "Lu", "Lu", "Lu", "Lu", "Lu", "Lu", "Lu", "Lu", "Lu", "Lu", "Lu", "Lu", "Lu", "Lu", "Lu", "Lu", "Lu", "Lu", "Lu", "Lu"], "cartesian_positions_angstrom": [[-5.539, 1.758, -19.484], [-4.249, 4.422, -19.074], [-12.437, 1.934, -19.398], [-8.712, 2.017, -19.19], [-17.643, 4.789, -19.125], [-16.024, 1.799, -19.581], [-19.857, 2.158, -19.404], [-14.191, 4.711, -19.309], [-7.129, 5.11, -18.859], [-3.086, 1.545, -18.229], [-10.589, 4.768, -18.766], [-1.283, 4.559, -17.508], [-18.686, 3.593, -17.106], [-6.061, 2.548, -16.843], [-0.86, 1.537, -16.833], [-12.673, 3.552, -17.205], [-15.763, 5.982, -17.238], [-8.664, 3.486, -16.852], [-4.599, 5.446, -15.912], [-8.473, 0.449, -16.151], [-13.065, 0.561, -16.299], [-18.447, 0.481, -16.138], [-16.031, 3.091, -16.087], [-3.336, 2.758, -15.266], [-10.884, 3.364, -15.252], [-0.02, 3.244, -14.761], [-1.732, 5.885, -14.558], [-10.72, 0.458, -14.77], [-6.434, 1.11, -14.276], [-14.234, 1.946, -14.276], [-17.799, 2.008, -14.032], [-14.263, 4.641, -13.855], [-17.56, 4.539, -13.78], [-6.272, 3.911, -13.464], [-8.716, 0.618, -13.163], [-3.984, 1.365, -12.352], [-12.304, 1.254, -12.638], [-19.548, 0.743, -12.399], [-15.944, 1.881, -12.162], [-3.98, 4.28, -12.025], [-11.823, 4.129, -12.043], [-9.616, 2.536, -11.93], [-1.308, 3.611, -11.973], [-16.061, 4.612, -11.947], [-8.241, 4.429, -11.802], [-2.002, 1.33, -10.271], [-5.954, 1.337, -10.265], [-13.977, 1.401, -10.206], [-18.024, 1.296, -10.16], [-9.964, 1.392, -9.898], [-4.127, 5.519, -9.901], [-0.162, 5.385, -9.938], [-11.954, 5.746, -9.902], [-7.958, 5.751, -9.866], [-16.019, 5.696, -9.814], [-2.026, 2.735, -8.105], [-5.98, 2.744, -8.119], [-18.052, 2.789, -8.079], [-13.975, 2.816, -8.068], [-9.978, 2.95, -7.935], [-3.991, 4.323, -7.944], [-12.022, 4.431, -7.972], [-7.92, 4.392, -7.953], [-16.014, 4.33, -7.953], [-0.047, 4.323, -7.908], [-16.008, 0.0, -6.003], [-18.009, 1.308, -6.003], [-12.006, 0.0, -6.003], [-14.007, 1.308, -6.003], [-8.004, 0.0, -6.003], [-10.005, 1.308, -6.003], [-4.002, 0.0, -6.003], [-6.003, 1.308, -6.003], [0.0, 0.0, -6.003], [-2.001, 1.308, -6.003], [-16.008, 4.406, -4.002], [-18.009, 2.857, -4.002], [-12.006, 4.406, -4.002], [-14.007, 2.857, -4.002], [-8.004, 4.406, -4.002], [-10.005, 2.857, -4.002], [-4.002, 4.406, -4.002], [-6.003, 2.857, -4.002], [0.0, 4.406, -4.002], [-2.001, 2.857, -4.002], [-16.008, 0.0, -2.001], [-18.009, 1.308, -2.001], [-12.006, 0.0, -2.001], [-14.007, 1.308, -2.001], [-8.004, 0.0, -2.001], [-10.005, 1.308, -2.001], [-4.002, 0.0, -2.001], [-6.003, 1.308, -2.001], [0.0, 0.0, -2.001], [-2.001, 1.308, -2.001], [-16.008, 4.406, 0.0], [-18.009, 2.857, 0.0], [-12.006, 4.406, 0.0], [-14.007, 2.857, 0.0], [-8.004, 4.406, 0.0], [-10.005, 2.857, 0.0], [-4.002, 4.406, 0.0], [-6.003, 2.857, 0.0], [0.0, 4.406, 0.0], [-2.001, 2.857, 0.0], [-16.008, 0.0, 2.001], [-18.009, 1.308, 2.001], [-12.006, 0.0, 2.001], [-14.007, 1.308, 2.001], [-8.004, 0.0, 2.001], [-10.005, 1.308, 2.001], [-4.002, 0.0, 2.001], [-6.003, 1.308, 2.001], [0.0, 0.0, 2.001], [-2.001, 1.308, 2.001], [-16.008, 4.406, 4.002], [-18.009, 2.857, 4.002], [-12.006, 4.406, 4.002], [-14.007, 2.857, 4.002], [-8.004, 4.406, 4.002], [-10.005, 2.857, 4.002], [-4.002, 4.406, 4.002], [-6.003, 2.857, 4.002], [0.0, 4.406, 4.002], [-2.001, 2.857, 4.002], [-16.008, 0.0, 6.003], [-18.009, 1.308, 6.003], [-12.006, 0.0, 6.003], [-14.007, 1.308, 6.003], [-8.004, 0.0, 6.003], [-10.005, 1.308, 6.003], [-4.002, 0.0, 6.003], [-6.003, 1.308, 6.003], [0.0, 0.0, 6.003], [-2.001, 1.308, 6.003], [-0.029, 4.361, 7.886], [-7.986, 4.3, 7.919], [-12.025, 4.368, 7.964], [-15.992, 4.428, 7.999], [-4.006, 4.317, 8.007], [-17.993, 2.888, 7.996], [-10.031, 2.821, 8.02], [-14.04, 2.814, 8.056], [-1.999, 2.768, 8.081], [-5.982, 2.715, 8.132], [0.042, 5.682, 9.755], [-12.002, 5.726, 9.841], [-16.134, 5.742, 9.966], [-8.131, 5.418, 9.912], [-3.883, 5.491, 10.011], [-14.009, 1.356, 10.142], [-18.066, 1.51, 10.098], [-10.038, 1.448, 10.134], [-1.966, 1.328, 10.194], [-5.921, 1.193, 10.216], [0.771, 4.154, 11.83], [-12.155, 2.108, 11.999], [-16.47, 4.689, 12.121], [-11.99, 4.848, 12.121], [-7.901, 1.452, 12.014], [-16.084, 2.046, 12.287], [-9.196, 4.151, 12.181], [-19.88, 1.331, 12.251], [-3.804, 4.484, 12.239], [-3.852, 1.702, 12.28], [-14.293, 4.76, 13.762], [-17.983, 1.711, 14.134], [-13.76, 1.993, 14.196], [-1.796, 1.63, 14.038], [-17.907, 4.606, 14.56], [-8.152, 5.692, 14.218], [-10.889, 5.701, 14.497], [-1.788, 4.475, 14.254], [-5.513, 4.584, 14.341], [-6.072, 1.748, 14.626], [-8.736, 2.964, 15.002], [-15.973, 1.756, 15.842], [-19.942, 1.666, 15.927], [-3.496, 1.563, 15.992], [-13.236, 0.392, 16.411], [-15.783, 4.641, 16.549], [-19.881, 4.586, 16.514], [-3.661, 4.405, 16.433], [-10.609, 1.724, 16.622], [-10.423, 4.238, 16.693], [-17.926, 3.202, 17.342], [-8.155, 5.833, 17.038], [-12.997, 3.281, 16.871], [-6.177, 2.999, 17.531], [-18.044, 5.969, 18.464], [-1.699, 5.692, 18.433], [-5.051, 5.831, 18.432], [-9.187, 2.902, 18.687], [-11.201, 5.814, 18.816], [-14.454, 6.025, 19.225], [-20.075, 2.963, 19.066], [-3.324, 2.882, 18.893], [-15.886, 3.215, 19.14], [-20.318, 0.775, 21.498], [-18.295, 3.883, 21.62], [-3.771, 0.769, 21.416], [-2.034, 3.764, 21.584], [-7.255, 0.919, 20.677], [-5.706, 3.691, 21.027], [-10.226, 1.369, 21.587], [-9.246, 4.196, 21.41], [-13.149, 0.367, 22.364], [-12.416, 3.155, 20.273], [-16.8, 0.941, 21.541], [-14.931, 3.381, 22.126]]}, "structure_relaxed_in_r2scan": {"lattice_angstrom": [[0.0, 5.714, 0.0], [-20.01, 0.0, 0.0], [8.38, 0.745, 43.628]], "species": ["P", "Lu", "Lu", "Lu", "Lu", "Lu", "Lu", "Lu", "Lu", "Lu", "Lu", "Lu", "P", "Lu", "P", "P", "Ga", "P", "Lu", "Lu", "Lu", "Lu", "Lu", "In", "Lu", "Lu", "In", "P", "P", "P", "P", "In", "Ga", "Lu", "Ga", "Lu", "Lu", "Lu", "Lu", "P", "In", "Ga", "In", "P", "P", "P", "P", "P", "P", "P", "Ga", "Ga", "Ga", "Ga", "Ga", "In", "In", "In", "In", "In", "P", "P", "P", "P", "P", "Ga", "P", "Ga", "P", "Ga", "P", "Ga", "P", "Ga", "P", "P", "In", "P", "In", "P", "In", "P", "In", "P", "In", "Ga", "P", "Ga", "P", "Ga", "P", "Ga", "P", "Ga", "P", "P", "In", "P", "In", "P", "In", "P", "In", "P", "In", "Ga", "P", "Ga", "P", "Ga", "P", "Ga", "P", "Ga", "P", "P", "In", "P", "In", "P", "In", "P", "In", "P", "In", "Ga", "P", "Ga", "P", "Ga", "P", "Ga", "P", "Ga", "P", "P", "P", "P", "P", "P", "In", "In", "In", "In", "In", "Ga", "Ga", "Ga", "Ga", "Ga", "P", "P", "P", "P", "P", "In", "Lu", "P", "P", "Lu", "In", "In", "Lu", "P", "Lu", "Lu", "P", "P", "P", "Lu", "P", "Lu", "Lu", "Lu", "In", "Lu", "Lu", "Lu", "Lu", "In", "Ga", "P", "P", "Ga", "P", "Ga", "Lu", "Lu", "Lu", "Lu", "Lu", "Lu", "Lu", "Lu", "Lu", "Lu", "Lu", "Lu", "Lu", "Lu", "Lu", "Lu", "Lu", "Lu", "Lu", "Lu", "Lu", "Lu", "Lu", "Lu"], "cartesian_positions_angstrom": [[-4.75, 1.78, -19.888], [-3.859, 4.726, -19.772], [-12.467, 2.347, -19.296], [-9.077, 2.442, -18.901], [-17.696, 5.069, -19.297], [-15.967, 2.12, -20.011], [-19.393, 2.206, -18.999], [-14.296, 5.12, -19.566], [-6.987, 5.689, -19.036], [-2.814, 2.018, -18.052], [-10.667, 5.249, -18.768], [-1.006, 4.924, -17.734], [-18.505, 4.033, -17.003], [-6.054, 2.885, -17.585], [-0.599, 1.745, -16.692], [-13.002, 4.127, -17.33], [-15.927, 6.574, -17.573], [-8.487, 4.111, -16.923], [-4.565, 5.655, -16.324], [-8.274, 0.904, -15.941], [-13.439, 0.887, -16.285], [-18.211, 0.714, -15.914], [-15.965, 3.469, -16.028], [-3.912, 2.844, -15.271], [-10.904, 3.858, -15.623], [-0.038, 3.534, -14.784], [-1.819, 6.207, -14.695], [-10.842, 1.37, -16.807], [-6.041, 1.348, -14.333], [-14.16, 2.287, -14.126], [-17.824, 2.354, -13.886], [-14.238, 4.955, -13.827], [-17.613, 4.825, -13.552], [-6.25, 4.293, -13.596], [-9.43, 0.06, -13.518], [-4.131, 1.567, -12.269], [-12.397, 1.434, -12.399], [-19.686, 1.1, -12.36], [-15.967, 1.955, -12.08], [-4.018, 4.425, -11.99], [-11.454, 4.316, -12.403], [-9.553, 2.257, -12.169], [-1.367, 3.815, -11.974], [-15.959, 4.694, -11.895], [-8.335, 4.288, -11.923], [-2.001, 1.463, -10.311], [-6.03, 1.294, -10.239], [-13.985, 1.345, -10.12], [-18.05, 1.285, -10.122], [-10.008, 1.31, -9.996], [-4.182, 5.53, -9.883], [-0.17, 5.467, -9.941], [-11.942, 5.562, -9.965], [-8.031, 5.633, -9.971], [-16.02, 5.712, -9.782], [-2.022, 2.762, -8.103], [-6.019, 2.741, -8.13], [-18.064, 2.802, -8.079], [-13.966, 2.819, -8.056], [-9.969, 2.864, -8.02], [-4.011, 4.323, -7.928], [-11.995, 4.381, -7.959], [-7.96, 4.38, -7.965], [-16.016, 4.328, -7.929], [-0.05, 4.354, -7.917], [-16.008, 0.0, -6.003], [-18.009, 1.308, -6.003], [-12.006, 0.0, -6.003], [-14.007, 1.308, -6.003], [-8.004, 0.0, -6.003], [-10.005, 1.308, -6.003], [-4.002, 0.0, -6.003], [-6.003, 1.308, -6.003], [0.0, 0.0, -6.003], [-2.001, 1.308, -6.003], [-16.008, 4.406, -4.002], [-18.009, 2.857, -4.002], [-12.006, 4.406, -4.002], [-14.007, 2.857, -4.002], [-8.004, 4.406, -4.002], [-10.005, 2.857, -4.002], [-4.002, 4.406, -4.002], [-6.003, 2.857, -4.002], [0.0, 4.406, -4.002], [-2.001, 2.857, -4.002], [-16.008, 0.0, -2.001], [-18.009, 1.308, -2.001], [-12.006, 0.0, -2.001], [-14.007, 1.308, -2.001], [-8.004, 0.0, -2.001], [-10.005, 1.308, -2.001], [-4.002, 0.0, -2.001], [-6.003, 1.308, -2.001], [0.0, 0.0, -2.001], [-2.001, 1.308, -2.001], [-16.008, 4.406, 0.0], [-18.009, 2.857, 0.0], [-12.006, 4.406, 0.0], [-14.007, 2.857, 0.0], [-8.004, 4.406, 0.0], [-10.005, 2.857, 0.0], [-4.002, 4.406, 0.0], [-6.003, 2.857, 0.0], [0.0, 4.406, 0.0], [-2.001, 2.857, 0.0], [-16.008, 0.0, 2.001], [-18.009, 1.308, 2.001], [-12.006, 0.0, 2.001], [-14.007, 1.308, 2.001], [-8.004, 0.0, 2.001], [-10.005, 1.308, 2.001], [-4.002, 0.0, 2.001], [-6.003, 1.308, 2.001], [0.0, 0.0, 2.001], [-2.001, 1.308, 2.001], [-16.008, 4.406, 4.002], [-18.009, 2.857, 4.002], [-12.006, 4.406, 4.002], [-14.007, 2.857, 4.002], [-8.004, 4.406, 4.002], [-10.005, 2.857, 4.002], [-4.002, 4.406, 4.002], [-6.003, 2.857, 4.002], [0.0, 4.406, 4.002], [-2.001, 2.857, 4.002], [-16.008, 0.0, 6.003], [-18.009, 1.308, 6.003], [-12.006, 0.0, 6.003], [-14.007, 1.308, 6.003], [-8.004, 0.0, 6.003], [-10.005, 1.308, 6.003], [-4.002, 0.0, 6.003], [-6.003, 1.308, 6.003], [0.0, 0.0, 6.003], [-2.001, 1.308, 6.003], [-0.056, 4.361, 7.888], [-7.961, 4.326, 7.941], [-12.016, 4.343, 7.928], [-15.989, 4.422, 7.981], [-4.028, 4.337, 8.029], [-18.005, 2.906, 7.999], [-9.988, 2.843, 8.004], [-14.045, 2.806, 8.057], [-2.032, 2.77, 8.102], [-5.988, 2.708, 8.145], [-0.002, 5.681, 9.781], [-11.995, 5.734, 9.776], [-16.155, 5.739, 9.948], [-8.134, 5.431, 9.967], [-3.948, 5.487, 10.08], [-14.001, 1.357, 10.129], [-18.082, 1.48, 10.049], [-9.97, 1.384, 10.051], [-2.032, 1.326, 10.202], [-5.989, 1.198, 10.235], [0.5, 4.231, 11.903], [-11.985, 2.163, 11.819], [-16.59, 4.712, 12.087], [-11.852, 4.883, 12.035], [-7.888, 1.498, 12.124], [-16.285, 2.068, 12.154], [-9.233, 4.176, 12.276], [-19.986, 1.424, 12.264], [-3.902, 4.54, 12.346], [-3.928, 1.76, 12.296], [-14.29, 4.761, 13.419], [-18.058, 1.77, 14.192], [-13.652, 1.903, 13.842], [-1.884, 1.713, 14.073], [-18.004, 4.612, 14.461], [-8.485, 5.764, 14.311], [-11.277, 5.908, 14.616], [-1.867, 4.512, 14.368], [-5.693, 4.759, 14.476], [-6.158, 1.914, 14.618], [-8.945, 3.036, 15.175], [-15.788, 1.62, 15.489], [-20.04, 1.664, 15.982], [-3.556, 1.528, 16.054], [-13.553, 0.41, 17.389], [-15.661, 4.492, 16.252], [-19.883, 4.608, 16.524], [-3.67, 4.385, 16.508], [-10.743, 1.623, 16.968], [-10.548, 4.408, 16.921], [-17.77, 2.982, 17.219], [-8.16, 5.891, 17.138], [-12.912, 3.252, 16.093], [-6.086, 2.998, 17.515], [-17.793, 5.804, 18.154], [-1.56, 5.688, 18.47], [-5.011, 5.837, 18.566], [-9.028, 2.941, 18.746], [-11.086, 5.624, 19.347], [-14.534, 5.564, 20.19], [-19.667, 2.962, 19.253], [-3.142, 2.857, 18.98], [-15.651, 2.826, 18.857], [-20.361, 1.043, 21.833], [-18.327, 3.986, 22.354], [-3.659, 1.055, 21.65], [-1.912, 3.984, 21.769], [-6.941, 1.461, 20.674], [-5.339, 3.986, 21.218], [-10.26, 2.127, 21.677], [-8.67, 4.84, 21.355], [-12.165, -0.415, 22.502], [-12.471, 2.693, 19.39], [-17.152, 1.246, 21.369], [-14.038, 2.542, 22.257]]}}], "notes_on_the_results": {"notes": ["in cells 2 and 4 the two interfaces together are rich in the semiconductor's anions, as the search could choose among a face's endings and add atoms; a real contact with fewer to draw on could have another barrier", "the relaxation of cell 1 stopped before it had settled, so those values aren't a fully relaxed interface's", "in cells 1, 2 and 3 part of the thin contact has sheared or left its crystal's sites, and the interface energy includes what that gained", "in all of its cells the two crystals have mixed, so the interface isn't abrupt: the barrier there is that of the mixed layer found, and not of the contact's own crystal and face, and the interface energy includes the heat of that reaction, as far as this thin cell and short search let it go", "the search could add or remove atoms at the chemical potentials given, as if from a reservoir, and the interface energy includes what that gained; had the two crystals been their only source, with pure elements left over or the alloy's proportions shifted, the same cells would give −3.07 J/m², or less if those elements reacted in turn", "in cell 4 the thin contact has sheared, changed its structure or lost its order, as most atoms in its middle have left its crystal's sites, and the interface energy includes what that gained"]}, "run_times": ["structure search with the learned potential PET-MAD, 5 runs (194 to 210 atoms): 807 to 1,000 s each on 16 vCPUs (AMD EPYC).", "r²SCAN relaxation in our DFT code, 4 runs (194 to 210 atoms): 2,017 to 4,468 s each on 60 vCPUs (Intel Xeon).", "r²SCAN single point in our DFT code, 4 runs (194 to 210 atoms): 371 to 1,623 s each on 60 vCPUs (AMD EPYC, Intel Xeon)."]}